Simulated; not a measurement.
{"formula": "GaAl4P5", "space_group": "Imm2", "property": "point defect", "of": {"defect": "P on Ga's site"}, "method": {"name": "HSE06 supercell at one k-point, with the atoms held where r²SCAN left them after a search in PBEsol, and corrected for its size", "program": "VASP 6.6.1, with our DFT code for the band gap and the permittivities, and pydefect 0.10.1 for the correction", "known_error": "This sort of defect wasn't checked systematically, but donors' levels deeper than 0.1 eV were 0.3 eV from measured ones on average, and anion vacancies' 0.5 eV."}, "notes": ["Only the nearest neighbours are listed, so longer bonds may be left out.", "The remaining notes are on the crystal's structure and ground state.", "The gap in r²SCAN is typically 20 to 30% too narrow, by our tests."], "caution": "Some of these results are doubtful; see the notes after them.", "values": {"host_band_gap_eV": 2.27, "stable_charges": [2, 1, 0], "transition_levels": [{"charges": "+2/+1", "above_valence_band_eV": 1.31, "below_conduction_band_eV": 0.96}, {"charges": "+1/0", "above_valence_band_eV": 1.4, "below_conduction_band_eV": 0.87}]}, "structure": {"cell": {"a": 3.873, "b": 19.354, "c": 5.471}, "sites": [["Ga", "2a", 0, 0, 0], ["Al", "4d", 0, 0.1998, 0.0002], ["Al", "4d", 0, 0.4002, 0], ["P", "2b", 0, 0.5, 0.7497], ["P", "4d", 0, 0.0999, 0.7497], ["P", "4d", 0, 0.3, 0.7502]], "relaxed_in": "r²SCAN", "starting_structure": "a guess, made by putting other elements into another crystal's structure, and relaxing or resizing it with learned potentials"}, "ground_state": {"method": "r²SCAN", "program": "our DFT code", "energy_above_hull_meV_per_atom": 2, "magnetic_order": "none"}, "notes_on_the_results": {"notes": ["Charges from +2 to −2 were calculated, in a supercell of 50 atoms whose images lie 9.5 Å apart. There, at one mean-value k-point, away from Γ, VASP relaxed 16 defect structures with PBEsol, and then, with r²SCAN, the best at each charge that the defect held. A relaxation stops, often at its first step in the second functional, once it is predicted to gain under 4 meV more in the first or 8 meV in the second, and that gain is counted. One that runs out of steps may have up to 50 meV left. The size correction (after Kumagai and Oba) uses a static permittivity of 9.9.", "VASP then ran HSE06 on four of the defect's structures and on the perfect cell, with the atoms held. Those are the states that were stable in r²SCAN or might become so, and the hybrid hasn't tested any other charge. The valence-band top is the perfect cell's highest level, moved by r²SCAN's step from its k-point to the true top, and the gap of 2.3 eV is HSE06's by our DFT code.", "As the Fermi level rises through the gap, the defect's charge goes from +2 to +1, then 0. (+2/+1) lies 1.31 eV above the valence-band top and 0.96 eV below the conduction-band bottom. (+1/0) lies 1.40 eV above the valence-band top and 0.87 eV below the conduction-band bottom. No negative state was found to be stable in the gap (though the crossing (0/−1) lies only 0.05 eV inside the conduction band).", "Counting from the valence-band top, the study from r²SCAN's energies, in the same gap, has (+2/+1) at 1.24 eV; (+1/0) at 1.50 eV; (0/−1) at 2.24 eV.", "At a charge of +2, it has 4 P at 2.24 Å, where Ga had 4 P at 2.37 Å. At a charge of +1, with one unpaired electron and 84% of the atoms' spin on five P, it has 4 P at 2.30 to 2.33 Å, where Ga had 4 P at 2.37 Å. At a charge of 0, it has 3 P at 2.23 Å, where Ga had 4 P at 2.37 Å (of which 1 P is now 3.52 Å away), and lies 1.2 Å off the site.", "The charge +1 is stable by only 0.04 eV, which is within this method's error, so it may not be stable at all."]}, "run_times": {"this_property": ["Our DFT code, r²SCAN single point (10 atoms, 48 k-points): 7 s on 4 vCPUs (AMD EPYC).", "Our DFT code, HSE06 single point with band energies (10 atoms, 64 k-points, bands at 2 k-points): 63 s on 16 vCPUs (AMD EPYC).", "Our DFT code, r²SCAN single point with band energies (10 atoms, 144 k-points, bands at 4 k-points): 11 s on 4 vCPUs (AMD EPYC).", "Our DFT code, r²SCAN DFPT Γ-point phonons, permittivity and Born charges with their ground state (10 atoms, 80 k-points, further k-points of its own for the field's response): 35 s on 16 vCPUs (AMD EPYC).", "pydefect, finite-size charge corrections, 19 runs: 2 s each on 4 vCPUs, summing to 38 s.", "Its runs, timed or not, include those on the perfect crystal, and the semilocal search for the defect's structures."]}}